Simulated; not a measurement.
{"molecule": "RuMeF2", "what": "The cross section and rate for the ionisation of difluoro(methyl)ruthenium by electrons, with its polarisability, in the gas", "formula": "CH3F2Ru", "ligands": {"Me": "methyl"}, "about": "Each species is calculated as one molecule in vacuum, in its lowest form found. Molecules are chosen to fill series, and some have never been made.", "series": ["The ions of MMeF2, in the gas", "The ions of RuF2X, in the gas", "The ions of RuMe₃₋ₙFₙ, in the gas", "The ions of RuMeFₙ, in the gas"], "method": {"structure": "The lowest form found of the neutral, a quartet, from starts that the learned potential OrbMol-v2 proposed. It was relaxed in ωB97X-D3(BJ), in PySCF.", "cross_section": "The binary-encounter-Bethe (BEB) model of Kim and Rudd (Phys. Rev. A 50, 3954), a formula with no fitted constant, on the binding and kinetic energies of Hartree–Fock orbitals from PySCF 2.15.1. Those are in def2-TZVP. The level with the largest share (99%) of the orbital that ωB97X-D3(BJ)'s ion lacks is moved to ωB97M-V's vertical ionisation energy, as is any that lies above that, and the others keep Hartree–Fock's energies, which are often too deep. The rates depend strongly on those levels, so they're rougher than the peak. It's the total over all the ions that a collision gives, but leaves out excitation followed by autoionisation. Orbitals of like energies are listed together. Atoms beyond Ne have that basis uncontracted, and SBKJC core potentials, after Huo and Kim (Chem. Phys. Lett. 319, 576). Ionisation from those cores is left out.", "on_G₀W₀'s_levels": "The same sum, on ωB97X-D3(BJ)'s orbitals in that basis, with their binding energies from PySCF's G₀W₀ (density-fitted, by analytic continuation), and with no level moved. Each estimates a band of the photoelectron spectrum, without spin–orbit coupling, though beyond about 20 eV a real band often breaks up into satellites. Levels that DFT puts deeper than 40 eV only keep DFT's energies, and are marked so. A level's make-up is Löwdin's, in the free atoms' orbitals. Each spin has levels of its own, which only roughly stand for the ion's multiplets.", "dipole_and_polarisability": "ωB97M-V without its VV10 term, in PySCF, with all electrons in x2c-TZVPPall and diffuse functions. The polarisability is the electronic part alone, from the dipole in small static fields."}, "checks_against_measurements": ["On 1 measured peak cross section of a transition metal's compound, BEB on Hartree–Fock's levels is off by 0.30 Å² (2.0%), but that is too few to judge. BEB on G₀W₀'s levels is off by 9.7%.", "The rates, and the cross sections away from the peak, aren't checked.", "On 23 measured first photoelectron bands of transition metals' compounds (mostly closed shells), G₀W₀ is off by a mean of 0.25 eV (2.6%) and at most 0.7 eV, which passes the limit of 5% that was set beforehand. Their deeper levels aren't checked.", "On 16 measured polarisabilities (of hydrides, halides, three metallocenes and OsO4), ωB97M-V is off by a mean of 0.31 Å³ (3.6%), which passes the limit of 6% that was set beforehand, as do its trends. It had no case like this one, so this counts as unchecked."], "vertical_ionisation_energy_eV": {"ωB97M-V": 9.88, "PBE0-D3(BJ)": 9.68, "r²SCAN-D4": 9.39, "B2GP-PLYP-D3(BJ)": 9.77, "CCSD(T)": 9.75}, "Hartree–Fock_orbitals_[binding_eV,kinetic_eV,electrons]": [[11.4, 54.6, 1], [12.0, 68.2, 1, "moved to the ionisation energy"], [13.3, 37.4, 1], [13.6, 88.6, 2], [13.9, 62.7, 1], [15.4, 62.2, 3], [15.5, 79.1, 2], [15.9, 79.6, 2], [16.2, 67.0, 1], [16.5, 81.2, 2], [16.6, 29.0, 1], [16.7, 36.7, 1], [16.8, 45.1, 1], [17.8, 79.0, 1], [18.5, 71.1, 1], [18.9, 65.2, 1], [19.1, 77.1, 1], [25.5, 34.0, 1], [26.6, 35.7, 1], [40.5, 106.4, 3], [41.2, 104.6, 1], [58.9, 60.5, 3], [65.6, 59.9, 2], [67.0, 60.6, 1], [87.0, 37.5, 1], [92.9, 37.3, 1], [306.3, 435.9, 2], [713.6, 1013.4, 4]], "BEB_cross_section_Å²": {"10 eV": 0.00458, "12 eV": 0.11, "15 eV": 0.458, "20 eV": 1.97, "30 eV": 4.84, "50 eV": 7.63, "70 eV": 8.63, "100 eV": 8.97, "200 eV": 7.88, "500 eV": 5.03, "1000 eV": 3.16}, "its_peak": {"eV": 99, "Å²": 8.97}, "BEB_rate_coefficient_for_Maxwellian_electrons_m³_per_s": {"kT = 2 eV": {"value": 8.3e-17, "with_the_methods'_highest_and_lowest_ionisation_energies": [8.3e-17, 9.7e-17]}, "kT = 3 eV": {"value": 8.5e-16, "with_the_methods'_highest_and_lowest_ionisation_energies": [8.5e-16, 9.3e-16]}, "kT = 5 eV": {"value": 7.2e-15, "with_the_methods'_highest_and_lowest_ionisation_energies": [7.2e-15, 7.4e-15]}, "kT = 10 eV": {"value": 4.7e-14, "with_the_methods'_highest_and_lowest_ionisation_energies": [4.7e-14, 4.7e-14]}}, "on_G₀W₀'s_levels": {"G₀W₀_levels_[binding_eV,kinetic_eV,electrons,make-up]": [[9.8, 67.4, 1, "91% Ru 4d"], [10.5, 52.4, 1, "41% Ru 4d, 28% C 2p"], [10.8, 88.7, 2, "59% Ru 4d, 38% F 2p"], [11.2, 67.3, 1, "86% Ru 4d"], [11.7, 43.7, 1, "54% C 2p, 33% Ru 4d"], [12.8, 57.7, 1, "69% Ru 4d, 25% C 2p"], [13.7, 77.7, 3, "89% F 2p"], [14.2, 74.8, 3, "78% F 2p"], [14.4, 82.9, 2, "97% F 2p"], [14.6, 61.7, 1, "54% F 2p, 25% C 2p"], [15.0, 29.5, 2, "54% C 2p, 32% H 1s"], [15.3, 42.8, 1, "37% C 2p, 29% F 2p"], [15.6, 71.4, 1, "59% F 2p, 40% Ru 4d"], [16.0, 79.8, 1, "76% F 2p"], [16.1, 57.1, 1, "38% F 2p, 36% Ru 4d"], [16.6, 79.5, 1, "69% F 2p, 26% Ru 4d"], [22.7, 35.5, 2, "53% C 2s, 40% H 1s"], [34.9, 108.1, 3, "95% F 2s"], [35.6, 106.0, 1, "89% F 2s"], [53.7, 60.5, 3, "99% Ru 4p", "DFT's"], [56.0, 60.5, 2, "100% Ru 4p", "DFT's"], [57.2, 60.4, 1, "98% Ru 4p", "DFT's"], [77.4, 37.6, 1, "98% Ru 4s", "DFT's"], [79.7, 37.6, 1, "98% Ru 4s", "DFT's"], [280.0, 435.5, 2, "99% C 1s", "DFT's"], [672.7, 1012.9, 4, "100% F 1s", "DFT's"]], "BEB_cross_section_Å²": {"10 eV": 0.01, "12 eV": 0.262, "15 eV": 1.09, "20 eV": 3.4, "30 eV": 6.78, "50 eV": 9.83, "70 eV": 10.8, "100 eV": 11.0, "200 eV": 9.46, "500 eV": 5.94, "1000 eV": 3.7}, "its_peak": {"eV": 91, "Å²": 11.1}, "BEB_rate_coefficient_for_Maxwellian_electrons_m³_per_s": {"kT = 2 eV": 1.8e-16, "kT = 3 eV": 1.6e-15, "kT = 5 eV": 1.2e-14, "kT = 10 eV": 6.7e-14}, "agreement": "Its first level, at 9.75 eV, is 1% below ωB97M-V's vertical ionisation energy without its spin–orbit shift. Its peak is 23% above that on Hartree–Fock's levels, and its rate at kT = 3 eV is 92% above theirs."}, "in_ωB97M-V": {"dipole_moment_D": 0.44, "mean_polarisability_Å³": 7.38}, "atoms_in_ωB97X-D3(BJ)_Å": "Ru 0.000 0.000 0.000; C 0.418 -0.139 -1.973; H -0.518 -0.103 -2.532; H 1.054 0.712 -2.222; H 0.940 -1.080 -2.162; F -1.305 -1.328 -0.023; F 1.221 1.350 0.399", "run_times": ["ωB97X-D3(BJ) relaxations of a neutral species, with its vibrations, and its single points in four functionals and with spin–orbit coupling, and its ions at that structure, its Hartree–Fock orbitals and its dipole in small fields, in PySCF (7 atoms): 967 s on 4 vCPUs (AMD EPYC).", "ωB97X-D3(BJ) single points of a neutral and its cation, with the neutral's Hartree–Fock orbitals and G0W0 levels, in PySCF (7 atoms): 47 s on 4 vCPUs (Intel Xeon)."]}